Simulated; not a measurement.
{"formula": "B2O3", "space_group": "P3_121", "property": "lattice thermal conductivity", "of": {"temperature_K": 300}, "method": {"name": "the phonons' Boltzmann equation with three-phonon, four-phonon and isotope scattering, and wave-like tunnelling between branches, on forces from r²SCAN", "program": "The DFT code, phono3py 4.13 and FourPhonon 1.3, with our own scripts for the force constants", "known_error": "In our test of r²SCAN near 300 K on 44 crystals that are bonded in three dimensions, it lay typically 13% above single crystals' measured values and 50% above polycrystals', and one in ten was off by a factor of 2."}, "notes": ["The conductivity is a mean over directions, for the perfect lattice as it is at 0 K, whether or not that survives to this temperature.", "The force constants were fitted to the forces in 92 randomly displaced supercells, with Born charges found by perturbation theory with r²SCAN.", "The strongest bonds set the cubic forces' share, which says little of a loosely held atom.", "The carriers' medians are weighted by the heat that each mode carries, and that of the free path needn't be the product of the other two. These medians follow whichever modes still carry the heat, so more scattering can raise them.", "The carriers' speed along a direction is only its part that way, and the figures that name no direction are of the mean.", "Branches are counted from the lowest at each wavevector.", "The phonons' mesh has 605 wavevectors, and a listed mode's share of the heat is that of all its equivalent wavevectors together. The modes nearest Γ also stand for the longer waves that the mesh misses, so their shares, and those of the lowest frequencies, depend on the mesh.", "Tunnelling between branches is in the conductivity, and is left out of the shares of the heat and of the medians.", "The grains' walls are taken to scatter every phonon. The values by axis within one grain have the bulk crystal's tunnelling.", "An element's sites are numbered in the order in which the structure lists them.", "Wavevectors q are in the reciprocal axes of the conventional cell.", "The remaining notes are on the crystal's structure and ground state.", "The gap in r²SCAN is typically 20 to 30% too narrow, by our tests."], "values": {"conductivity_W_per_m_K": 8.9, "conductivity_by_axis_W_per_m_K": {"a": 11, "b": 11, "c": 4.9}, "isotopically_pure_conductivity_W_per_m_K": 9.2, "conductivity_in_100_nm_grains_W_per_m_K": 7.3, "conductivity_by_axis_within_one_100_nm_grain_W_per_m_K": {"a": 8.9, "b": 8.9, "c": 4.0}, "frequency_below_which_heat_is_carried_in_100_nm_grains_cm-1": {"50%": 140, "90%": 563}, "percent_of_heat_by_the_lowest_three_branches_in_100_nm_grains": 49, "lattice_thermal_diffusivity_mm2_per_s": 3.9, "isochoric_heat_capacity_MJ_per_m3_K": 2.25, "heat_carriers": {"median_free_path_nm": 13, "median_speed_km_per_s": 3.6, "median_lifetime_ps": 4.5, "percent_of_heat_capacity_that_carries_half_the_heat": 4.7}, "heat_carriers_along_the_best_direction": {"median_speed_km_per_s": 2.8, "median_lifetime_ps": 4.5, "percent_of_heat_capacity_that_carries_half_the_heat": 2.8}, "heat_carriers_along_the_worst_direction": {"median_speed_km_per_s": 2.2, "median_lifetime_ps": 4.2, "percent_of_heat_capacity_that_carries_half_the_heat": 2.4}, "frequency_below_which_heat_is_carried_cm-1": {"50%": 123, "90%": 550}, "percent_of_heat_by_frequency_cm-1": {"0 to 100": 39, "100 to 200": 31, "200 to 300": 3, "300 to 400": 5, "400 to 500": 6, "500 to 600": 9, "600 to 700": 2, "over 700": 5}, "percent_of_heat_by_branch": {"1": 18, "2": 20, "3": 18, "4": 4, "5": 5, "6": 4, "7 to 45": 30}, "modes_that_carry_the_most_heat": [{"branch": 3, "at": "q = (1/11, 0, 0)", "equivalent_wavevectors": 6, "frequency_cm-1": 64, "speed_km_per_s": 7.1, "lifetime_ps": 15, "percent_of_heat": 4.5}, {"branch": 3, "at": "q = (1/11, 0, 1/5)", "equivalent_wavevectors": 6, "frequency_cm-1": 71, "speed_km_per_s": 5.9, "lifetime_ps": 12, "percent_of_heat": 2.4}, {"branch": 3, "at": "q = (0, 1/11, 1/5)", "equivalent_wavevectors": 6, "frequency_cm-1": 80, "speed_km_per_s": 6.9, "lifetime_ps": 8.2, "percent_of_heat": 2.1}, {"branch": 2, "at": "q = (1/11, 0, 0)", "equivalent_wavevectors": 6, "frequency_cm-1": 39, "speed_km_per_s": 4.6, "lifetime_ps": 15, "percent_of_heat": 2.0}, {"branch": 1, "at": "q = (1/11, 0, 0)", "equivalent_wavevectors": 6, "frequency_cm-1": 34, "speed_km_per_s": 4.2, "lifetime_ps": 17, "percent_of_heat": 1.9}, {"branch": 2, "at": "q = (0, 1/11, 1/5)", "equivalent_wavevectors": 6, "frequency_cm-1": 48, "speed_km_per_s": 3.7, "lifetime_ps": 25, "percent_of_heat": 1.9}, {"branch": 1, "at": "q = (1/11, 1/11, 1/5)", "equivalent_wavevectors": 12, "frequency_cm-1": 61, "speed_km_per_s": 3.8, "lifetime_ps": 9.9, "percent_of_heat": 1.3}, {"branch": 2, "at": "q = (1/11, 1/11, 1/5)", "equivalent_wavevectors": 12, "frequency_cm-1": 70, "speed_km_per_s": 4.0, "lifetime_ps": 8.4, "percent_of_heat": 1.2}], "heat_capacity_weighted_anharmonic_linewidth_percent_of_frequency": 1.1, "cubic_forces_at_classical_thermal_displacements_percent_of_harmonic": 12, "four_phonon_percent_of_heat_carrying_phonons_scattering": 14, "tunnelling_percent_of_conductivity": 4}, "measured": ["Measured on B2O3 (amorphous): thermal conductivity 0.58 W/(m K) (300 K).", "Measured on B2O3 (amorphous): thermal conductivity 0.52 W/(m K) (298 K, hot-wire)."], "structure": {"cell": {"a": 4.346, "c": 8.398}, "sites": [["B", "6c", 0.1682, 0.3977, 0.8914], ["O", "3a", 0.8398, 0, "1/3"], ["O", "6c", 0.1431, 0.5454, 0.462]], "relaxed_in": "r²SCAN", "starting_structure": "a measured one from the Crystallography Open Database"}, "ground_state": {"method": "r²SCAN", "program": "dft", "energy_above_hull_meV_per_atom": 0, "magnetic_order": "none"}, "notes_on_the_results": {"notes": ["The conductivity would be 20% higher without four-phonon scattering, and 1% lower in the relaxation-time approximation.", "Our own correction for the longest sound waves, which phono3py's mesh samples poorly, gives 8% of the conductivity.", "Tunnelling isn't calculated again for the mean values without four-phonon scattering, with one isotope of each element and in grains, but is held at 0.39 W/(m K).", "By the fitted force constants, the lowest optical mode at Γ is 123 cm⁻¹, moving the atoms mostly perpendicular to c, with 76% of its kinetic energy on O (64% on O2 and 12% on O1) and 24% on B; and the lowest mode of the waves that double the cell, at A, is 62 cm⁻¹, moving the atoms mostly perpendicular to c, with 71% of its kinetic energy on O (44% on O2 and 27% on O1) and 29% on B.", "A separate calculation of its harmonic spectrum, by frozen waves, found no imaginary mode at its own wavevectors."]}, "run_times": {"this_property": ["Drawing of randomly displaced supercells: 2 s on 4 vCPUs (Intel Xeon).", "r²SCAN single point, 71 runs: from 6 s (45 atoms, 2×2×2 k-mesh) to 84 s (75 atoms, 2×2×2 k-mesh) on 4 vCPUs, summing to 19 min.", "r²SCAN single point, 25 runs: from 5 s (75 atoms, 6 k-points) to 16 s (45 atoms, 16 k-points) on 16 vCPUs, summing to 3.1 min.", "r²SCAN DFPT permittivity and Born charges with their ground state (15 atoms, 81 k-points, further k-points of its own for the field's response): 22 s on 4 vCPUs (Intel Xeon Platinum 8259CL).", "phono3py and FourPhonon, phonon Boltzmann transport with three-phonon scattering and randomly sampled four-phonon processes, after a fit of force constants to given forces (15 atoms, 605 three-phonon q-points): 7.5 min on 16 vCPUs (AMD EPYC).", "Together these used 4.1 vCPU-hours."]}}